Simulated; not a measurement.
{"formula": "PbCd2O4", "space_group": "Pbam", "property": "spin–orbit splittings at the band edges", "method": {"name": "r²SCAN with spin–orbit coupling", "program": "dft", "known_error": "In our tests on 11 semiconductors with no atom heavier than tellurium, r²SCAN's split-off energies were typically 5% under the measured ones (in Carrier and Wei, arXiv:cond-mat/0403409), while its gaps are usually too narrow, and its spin splittings have had only one test against measurement (Sakano et al., arXiv:1205.3005)."}, "notes": ["The bands, and so the gap, were made self-consistent with spin–orbit coupling, with no atom moved.", "The crystal has an inversion, which with time reversal keeps every level twofold, so no band's spins are split.", "Coordinates of k are in the reciprocal axes of the conventional cell.", "The remaining notes are on the crystal's structure and ground state.", "The gap of an oxide of Zn, Cd, In or tetravalent Sn in r²SCAN is often half the real one."], "structure": {"cell": {"a": 5.69, "b": 9.955, "c": 3.314}, "sites": [["Pb", "2a", 0, 0, 0], ["Cd", "4h", 0.0641, 0.3228, 0.5], ["O", "4g", 0.1395, 0.7988, 0], ["O", "4h", 0.2477, 0.038, 0.5]], "relaxed_in": "r²SCAN", "starting_structure": "a calculated one from the Materials Project"}, "values": {"r²SCAN_gap_without_the_coupling_eV": 0.29, "r²SCAN_gap_with_the_coupling_eV": 0.3, "valence_top_at": "zone-boundary point k = (0, 0, 0.5)", "conduction_bottom_at": "Γ", "valence_spin_splitting_meV": 0, "valence_spin_splitting_coefficient_α_eV_Å": 0, "conduction_spin_splitting_meV": 0, "conduction_spin_splitting_coefficient_α_eV_Å": 0}, "measured": ["Measured on Cd2PbO4 (amorphous): optical gap 1.8 eV."], "ground_state": {"method": "r²SCAN", "program": "dft", "energy_above_hull_meV_per_atom": 0, "magnetic_order": "none"}, "notes_on_the_results": {"notes": ["Without the coupling, neither edge is a threefold level that lies clear of the other bands, so no split-off energy is given."]}, "run_times": {"this_property": ["r²SCAN+SOC single point with band energies (14 atoms, 72 k-points, with a search for the band edges over many further k-points): 11 s on 16 vCPUs (AMD EPYC)."]}}